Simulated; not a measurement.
{"formula": "Ta14WSn", "space_group": "Cmmm", "property": "Bader charges", "method": {"name": "r²SCAN, with Bader's analysis of the density", "program": "our DFT code", "known_error": "In our tests on over 100 crystals, our DFT code's and VASP's mean charges of an element differed by 0.01 e in the median, and by about 0.3 e at most, in perchlorates, where our DFT code's match a calculation with all the electrons."}, "notes": ["Sites are numbered by element in the order of the structure's list, and are given only where an element's atoms differ by 0.05 e or more.", "A Bader charge is not an oxidation state: in a salt it's usually smaller, and in an alloy it also counts how the atoms share the space.", "Our own script averages the atoms' charges, and gives any maximum of the density on a bond between two like atoms of a non-metal or metalloid to those atoms.", "Electrons between the atoms, as in an electride, count as an atom's unless the density has a maximum there.", "The values leave out spin–orbit coupling."], "structure": {"cell": {"a": 6.629, "b": 9.368, "c": 9.295}, "sites": [["Ta", "2a", 0, 0, 0], ["Ta", "2b", 0.5, 0, 0], ["Ta", "4e", 0.25, 0.25, 0], ["Ta", "4f", 0.25, 0.25, 0.5], ["Ta", "8n", 0, 0.2463, 0.2495], ["Ta", "8o", 0.2625, 0, 0.2496], ["W", "2c", 0.5, 0, 0.5], ["Sn", "2d", 0, 0, 0.5]], "relaxed_in": "r²SCAN", "starting_structure": "a calculated one from the Alexandria database"}, "values": {"mean_charges_e": {"Ta": 0.12, "W": -0.86, "Sn": -0.79}, "charges_of_unlike_sites_e": {"Ta1": 0.07, "Ta2": -0.04, "Ta3": 0.06, "Ta4": 0.29, "Ta5": 0.07, "Ta6": 0.15}, "mean_basin_volumes_Å3": {"Ta": 17.6, "W": 20.6, "Sn": 20.9}}, "ground_state": {"method": "r²SCAN", "program": "our DFT code", "energy_above_hull_meV_per_atom": 50, "magnetic_order": "none"}, "run_times": {"this_property": ["Our DFT code, r²SCAN single point with Bader charges (16 atoms, 768 k-points): 37 s on 16 vCPUs (AMD EPYC)."]}}